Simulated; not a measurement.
{"formula": "Zr2Zn16Ga", "space_group": "R3m", "property": "electric field gradients and quadrupole couplings", "method": {"name": "r²SCAN", "program": "dft", "known_error": "In our tests on 74 crystals, 83 quadrupole couplings of various elements lay typically 10% from the measured ones, and within 25% four times in five, though small ones can be far off."}, "notes": ["The gradients are for atoms at rest. Vzz is the tensor's principal value of largest size. A coupling is the size of eQVzz/h, for the isotope's tabulated quadrupole moment Q (Stone, IAEA, INDC(NDS)-0833, 2021). A site's number counts its element's sites in the structure's order."], "caution": "Some of these results are doubtful; see the notes after them.", "structure": {"cell": {"a": 8.754, "c": 12.728}, "sites": [["Zr", "3a", 0, 0, -0.0004], ["Zr", "3a", 0, 0, 0.3334], ["Zn", "3a", 0, 0, 0.5682], ["Zn", "9b", 0.1614, 0.8386, 0.1533], ["Zn", "9b", 0.1642, 0.8358, 0.4996], ["Zn", "9b", 0.1745, 0.8255, 0.8461], ["Zn", "18c", 0, 0.3088, 0.6662], ["Ga", "3a", 0, 0, 0.7687]], "relaxed_in": "r²SCAN", "starting_structure": "a calculated one from the Alexandria database"}, "values": {"sites": {"Zr1": {"Vzz_1e21_V_per_m2": 2.24, "asymmetry": 0.0, "isotope": "91Zr", "quadrupole_coupling_size_MHz": 9.52, "highest_NQR_line_MHz": 2.86}, "Zr2": {"Vzz_1e21_V_per_m2": 2.61, "asymmetry": 0.0, "isotope": "91Zr", "quadrupole_coupling_size_MHz": 11.1, "highest_NQR_line_MHz": 3.34}, "Zn1": {"Vzz_1e21_V_per_m2": -3.29, "asymmetry": 0.0, "isotope": "67Zn", "quadrupole_coupling_size_MHz": 9.72, "highest_NQR_line_MHz": 2.91}, "Zn2": {"Vzz_1e21_V_per_m2": 1.49, "asymmetry": 0.05, "isotope": "67Zn", "quadrupole_coupling_size_MHz": 4.4, "highest_NQR_line_MHz": 1.32}, "Zn3": {"Vzz_1e21_V_per_m2": 1.84, "asymmetry": 0.35, "isotope": "67Zn", "quadrupole_coupling_size_MHz": 5.43, "highest_NQR_line_MHz": 1.59}, "Zn4": {"Vzz_1e21_V_per_m2": -1.13, "asymmetry": 0.87, "isotope": "67Zn", "quadrupole_coupling_size_MHz": 3.33, "highest_NQR_line_MHz": 0.898}, "Zn5": {"Vzz_1e21_V_per_m2": 3.77, "asymmetry": 0.63, "isotope": "67Zn", "quadrupole_coupling_size_MHz": 11.1, "highest_NQR_line_MHz": 3.12}, "Ga": {"Vzz_1e21_V_per_m2": -7.23, "asymmetry": 0.0, "Vzz_axis": "along c (towards a neighbouring Zn)", "isotope": "69Ga", "quadrupole_coupling_size_MHz": 29.9, "highest_NQR_line_MHz": 14.9}}}, "ground_state": {"method": "r²SCAN", "program": "dft", "energy_above_hull_meV_per_atom": 31, "magnetic_order": "none"}, "notes_on_the_results": {"notes": ["By Löwdin's projections, Ga's p orbital along the axis of Vzz holds 1.23 electrons, and the two across it 1.16 each on average. These counts move charge from anions to cations, so they compare only between sites with like neighbours, and to about 0.03 electron. In our tests an imbalance of under 0.2 electron followed the gradient poorly.", "At Zr1, Zr2, Zn1, Zn2, Zn3, Zn4 and Zn5, a coarser mesh of k-points may change the gradient by up to a quarter, or by 0.04 × 10²¹ V/m² where it is small.", "Where the asymmetry is near 1, Vzz's sign and axis say little."]}, "run_times": {"this_property": ["r²SCAN single point with electric field gradients, 2 runs (19 atoms): 22 s (400 k-points) and 29 s (864 k-points) on 16 vCPUs (AMD EPYC).", "r²SCAN single point (19 atoms, 400 k-points): 21 s on 16 vCPUs (AMD EPYC).", "Together these used 19 vCPU-minutes."]}}